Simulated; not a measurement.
{"formula": "PrCuSe2", "space_group": "P2_1/c", "property": "Bader charges", "method": {"name": "r²SCAN, with Bader's analysis of the density", "program": "our DFT code", "known_error": "In our tests on ten compounds of lanthanides with 4f in the core, our DFT code's charge on the lanthanide was 0.03 to 0.08 e higher than VASP's, and no other element's differed by more."}, "notes": ["Sites are numbered by element in the order of the structure's list, and are given only where an element's atoms differ by 0.05 e or more.", "A Bader charge is not an oxidation state: in a salt it's usually smaller, and in an alloy it also counts how the atoms share the space.", "Our own script averages the atoms' charges, and gives any maximum of the density on a bond between two like atoms of a non-metal or metalloid to those atoms.", "The remaining notes are on the crystal's structure and ground state.", "Pr is calculated as trivalent, with its 4f electrons held in the core, so their moment and levels are left out. Its PAW file is pslibrary's, regenerated with an added f projector that was set by agreement with VASP.", "r²SCAN puts Cu's and Ag's filled d levels too high, so such a compound's gap is typically 0.6 to 1.1 eV too narrow, and can close."], "values": {"mean_charges_e": {"Pr": 1.87, "Cu": 0.34, "Se": -1.1}, "charges_of_unlike_sites_e": {"Se1": -1.17, "Se2": -1.04}, "mean_basin_volumes_Å3": {"Pr": 20.1, "Cu": 14.2, "Se": 28.6}}, "structure": {"cell": {"a": 6.788, "b": 7.527, "c": 7.216, "beta": 96.86}, "sites": [["Pr", "4e", 0.1921, 0.048, 0.3], ["Cu", "4e", 0.4309, 0.6572, 0.4513], ["Se", "4e", 0.086, 0.7237, 0.4979], ["Se", "4e", 0.4065, 0.1135, 0.7229]], "relaxed_in": "r²SCAN", "starting_structure": "a measured one from the Crystallography Open Database"}, "ground_state": {"method": "r²SCAN", "program": "our DFT code", "energy_above_hull_meV_per_atom": 0, "magnetic_order_without_4f_moments": "none"}, "run_times": {"this_property": ["Our DFT code, r²SCAN single point with Bader charges (16 atoms, 120 k-points): 23 s on 16 vCPUs (AMD EPYC)."]}}